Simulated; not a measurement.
{"formula": "Rb6RhF12", "space_group": "P-1", "property": "band gap", "method": {"name": "HSE06, without phonons or spin–orbit coupling", "program": "dft", "known_error": "In our one test on a magnet of a 4d or 5d metal HSE06's gap was about 2 eV wider than the measured one, and in 44 magnetic insulators of 3d metals it missed by 0.7 eV on average."}, "notes": ["Whether the gap is direct is judged in the zone of the magnetic cell, which is twice as large as the crystal's primitive cell and folds its bands.", "An atomic sphere holds only a third to three quarters of a 4d or 5d ion's spin.", "The remaining notes are on the crystal's structure and ground state.", "r²SCAN can choose the wrong magnetic order, or give one to a crystal that really has none."], "caution": "The crystal's structure or ground state is in some doubt; see the notes after the results.", "structure": {"cell": {"a": 5.723, "b": 7.937, "c": 8.522, "alpha": 80.43, "beta": 87.97, "gamma": 70.8}, "sites": [["Rb", "2i", 0.1824, 0.7813, 0.6152], ["Rb", "2i", 0.2437, 0.4831, 0.1466], ["Rb", "2i", 0.426, 0.1808, 0.7517], ["Rh", "1a", 0, 0, 0], ["F", "2i", 0.0529, 0.8669, 0.2193], ["F", "2i", 0.154, 0.1587, 0.0602], ["F", "2i", 0.2548, 0.5027, 0.8361], ["F", "2i", 0.3126, 0.8499, 0.9389], ["F", "2i", 0.3474, 0.0855, 0.4464], ["F", "2i", 0.3605, 0.4657, 0.4697]], "relaxed_in": "r²SCAN", "starting_structure": "a calculated one from the Alexandria database"}, "values": {"band_gap_eV": 2.4, "gap_type": "direct", "least_direct_gap_eV": 2.4, "sizes_of_the_largest_moments_within_atomic_spheres_μB": {"Rh": 0.61, "F": 0.48}}, "ground_state": {"method": "r²SCAN", "program": "dft", "energy_above_hull_meV_per_atom": 26, "band_gap_eV": 0.66, "magnetic_order": "ferrimagnetic", "kind_of_order_is_decided_in_this_method": false}, "notes_on_the_results": {"notes": ["Both edges belong to the minority spin.", "The remaining notes are on the crystal's structure and ground state.", "The crystal's relaxation moved far from the starting structure.", "The crystal's relaxation began in space group R-3 with 19 atoms in the primitive cell, and didn't keep that symmetry.", "The magnetic order is undecided, since the lowest states are too close to rank with confidence.", "The ground state leaves out spin–orbit coupling, which is strong on Rh, and can change or remove the moments, and with them the order and any gap."]}, "run_times": {"this_property": ["HSE06 single point with band energies (38 atoms, 12 k-points, bands at 8 k-points, spin-polarised): 6.1 min on 32 vCPUs (Intel Xeon).", "PBEsol+U single point (38 atoms, 8 k-points, spin-polarised): 88 s on 4 vCPUs (Intel Xeon).", "PBEsol+U single point, 3 runs (38 atoms, 8 k-points, spin-polarised): 11 to 30 s each on 16 vCPUs (Intel Xeon), summing to 67 s.", "PBEsol+U search for the lowest filling of the orbitals (38 atoms, 8 k-points, spin-polarised, light settings): 9.3 min on 4 vCPUs (Intel Xeon).", "PBEsol+U single point (38 atoms, 8 k-points, spin-polarised): 46 s on 16 vCPUs (Intel Xeon).", "HSE06 single point with band energies (38 atoms, 12 k-points, bands at 8 k-points, spin-polarised): 15 min on 32 vCPUs (Intel Xeon).", "Together these used 12 vCPU-hours."]}}